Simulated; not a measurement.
{"film": "amorphous In–Ga–Zn oxide (In:Ga:Zn = 4:2:3)", "defect": "a proton", "series": "Protons in whole cells of amorphous In–Ga–Zn oxides, from film to film", "method": "Plane-wave PAW DFT in our DFT code, at the one k-point (¼, ¼, ¼) and at the film's own fixed lattice. r²SCAN found the structures, with the middle of a smooth cutoff at 330 eV in the searches and then at 540 eV. HSE06, DD-PBE0 and HISS are single points at those structures, at 510 eV. DD-PBE0 has 1/ε∞ = 0.267 of exact exchange, by the film's calculated ε∞, and HISS is a double range-separated hybrid. An even number of electrons was relaxed without spin, and then tested for a lower magnetic state in r²SCAN, but not in the hybrids. \"HSE06, relaxed\" has each structure converged again in HSE06. The search alone was at the k-point (½, ½, ½). A site is named by the metals about its O in the perfect film. The proton was relaxed from three starts on every O, and from more on the lower ones, with no anneal of the film. The hydride was relaxed in holes throughout the cell, and again about the lowest. A minimum or a hop wasn't kept if its atoms that move over 0.5 Å are 20 or more, and form a chain across the cell, and so join their own images. A glass can relax for good when it's disturbed. So at low or limiting minima the defect was undone and the film relaxed, and any gain of over 0.05 eV was added back there, and at each minimum that is nearer to that film than to the first. That test can miss a gain, so a low site may still owe some of its depth to one. It can also find a gain that a form hadn't taken, which puts that form too high. At −1, H was also searched throughout the cell as a hydroxyl beside two electrons that metals trap, mostly by drawing two metals together as the O between them made way. That search was at (¼, ¼, ¼), and passed over any form whose undoing left the glass itself lower. Each such form has its own correction for images. It had no hops, so how fast it arises is unknown. Hops between those minima were then tried in rounds, the likeliest to carry the flow first, by nudged elastic bands or from guessed saddles, and each saddle was converged and relaxed down both sides. It gets the lesser of their gains, and lies no lower than either. A converged elastic band also joins its own ends, at its top, and a low one that failed to was run longer, with twice the images. A band can step over a narrow saddle or a gain, or pass through a minimum or a hop that spans the cell, and so may join its ends too low. The search paired only minima whose O lie within 3.5 Å in the perfect film, and tried at most two hops between two O. But the film can shift two O together, so a last stage also allowed pairs whose O lie further apart, and any hop that was guessed to be low. It tried those that were likely to lower the way across, in up to six rounds. The long-range barrier is the top of the lowest way that was found from a site to its own periodic image, over the cell's lowest site, without the zero-point energy. The diffusivity D is that of one defect in equilibrium on the whole periodic network, as the mean of three axes. The search aims at the lowest way in any direction, so D is often that of one channel, which repeats from cell to cell. Rates are from harmonic transition-state theory with quantum modes and no thermal expansion, times Skodje and Truhlar's tunnelling factor for a parabolic barrier. A prefactor is one saddle's rate divided by exp(−barrier/kT), so it includes the zero-point energy, which the barrier leaves out. Every method's rate has r²SCAN's prefactor, in which any other mode within 15 cm⁻¹ of zero counts as 15. The modes are the whole cell's, at the search's settings. A site's share of the time includes its vibrations' free energy, and a rate from the lowest site counts only for that site's share. Only the sites and saddles that matter most were converged at 540 eV, and have their own hybrids and modes. The rest keep the search's energies, moved as those moved on average, though a hybrid can reorder them by a few tenths of an eV. A linear fit of ours, of the hybrids' energies to interatomic distances, then picked any further minima of charge +1 that a hybrid might put under the lowest, and up to three of those were converged too. One was passed over if it lay in another relaxed film, or if its own or a neighbour's undoing showed a gain in r²SCAN, or by that fit one of over half its depth in a hybrid. No value is the fit's. It also picked saddles to converge, where their assumed heights made a hybrid's way across seem too low or too high. A step's free energy is never taken as lower than that of either end. Where unconverged minima more than halved D in that way, the weightiest were converged too. A missed hop would make D too low, and a missed deeper site too high. A real film also has rarer and deeper sites than one cell, and other defects that trap, so fewer defects should move more slowly there. A formation energy has the Fermi level at the same method's conduction edge, with the atoms at rest, counts O from ½O₂ and H from ½H₂, and has Kumagai and Oba's correction for a charge's images, as the mean over the cell's converged structures at that charge. The level is the Fermi level at which the lowest forms that were found at the two charges tie, wherever they lie in the cell. It's counted from that edge, so one in the gap is negative. D at the edge is for the Fermi level at the conduction edge, if the proton freely becomes the cell's lowest hydride or, where that was searched, its lowest hydroxyl beside two trapped electrons, which are assumed not to move. It counts H's own three modes in each. A hydride can in fact hop, which may raise it by several decades where the (+1/−1) level is in the gap, while a lower form at −1 would lower it. In, Ga and Zn count as bonded to O within 2.65, 2.35 and 2.5 Å, and to H within 2.45, 2.2 and 2.25. A bond to O is broken or made if it passes that by 0.15 Å on both sides.", "film's_making": "The film is modelled by 6 cubic, periodic and stoichiometric cells of 168 atoms, with no surface and no hydrogen of their own. A learned potential cooled each from a melt, at 10 K/ps from 1,900 to 700 K, at no pressure. 2 more of this film's cells were dropped for beginning to crystallise. r²SCAN relaxed the cells to zero pressure, though a cube keeps a shear stress of about 1 GPa, and aged them: it put a vacancy (neutral, and +2) or a proton at each O, or a hydride beside each metal atom, relaxed, undid that and relaxed again, and kept any form that was over 0.04 eV lower with no O–O or metal–metal bond. A wider search can still find lower ones. A sputtered or ALD film isn't made so, and its structure may differ.", "known_errors": "In six cells of different compositions, r²SCAN's search went on with more starts at every O and about 70% more hops, but within its limits on which minima it pairs. That moved the barrier by at most 0.04 eV (3%), and D at 300 °C by at most 0.4 of a decade. An anneal by a learned potential, of 32 ps at up to 900 K, then led to a deeper site in two, by 0.12 and 0.18 eV (9 and 15% of the barrier, and about a decade in D), or in all six, by up to 0.5, if changes that span the cell count. In 14 cells the lowest site and the two weightiest saddles were converged again in a cell eight times as large, in r²SCAN at the lower cutoff and with no new search. The heights of 27 saddles moved by 0.12 eV (root mean square; 9% of the mean barrier), and by up to 0.3, while 1 didn't converge. None of those cells was of lowered density. Some of a site's depth in a hybrid may be a gain of the film's that r²SCAN lacks. The remaining tests were of single hops in such films. At the full cutoff and with opposite finite differences, 12 hops' r²SCAN prefactors moved by 0.08 of a decade (root mean square; 20%), but the harmonic approximation itself wasn't tested. At the same structures, 31 r²SCAN barriers differed in VASP by 0.05 eV (root mean square; 6%). Against the RPA at the same structures, 36 barriers of defects with H were on average 12% lower in r²SCAN, and 7 to 8% in HSE06 and DD-PBE0, while HISS's scattered by 12%. For 24 of bare vacancies, the root mean square difference was 5% in HSE06 and DD-PBE0, 10% in r²SCAN and 14% in HISS.", "lab_check": "For H⁺ in crystalline In₂O₃, HSE06's diffusivity at 450 °C was 6 times the measured one, within our bar of 30 times, but its activation energy was 44% (0.21 eV) too high, which misses our bar of 25%. In amorphous InGaZnO₄, HSE06's diffusivity (a geometric mean of eight cells) was off from four measured ones by a factor of 12 (from the logarithms' root mean square), within the bar of 30, being about 12 times too low at 100 °C and 19 times too high at 400. Its activation energy was 54% (0.44 eV) over the slope through those four, which misses the bar of 25%, and the other methods' were 46 to 68% over. The search was widened after the first comparison, in which HSE06 had a factor of 14 and 61%. The four are from one study, by way of a later paper's figure, of films rich in H whose ratio we took to be 1:1:1, and don't lie on one line: deuterium's slope up to 200 °C is 0.89 eV, and H's from 300 °C is 1.29. In crystalline ZnO, where we set no bar as measured slopes disagree, HSE06's diffusivity at 300 °C was about 85 times two measured ones, which traps may lower. Models of films' anneals and transistors' drift that were built on like calculations have missed their tests against measurements.", "cell": {"name": "cell 6", "atoms": "In32 Ga16 Zn24 O96", "side_Å": 13.03, "film's_density_g/cm³": 6.04, "defects_per_cm³": "5e+20"}, "search": "432 relaxations and 363 tried hops (3 of them in the last stage) gave 347 minima and 262 saddles that were kept. Of those, 4 sites and 12 tops were converged at 540 eV and kept, which in r²SCAN at 300 °C have 98% of the defect's time and 78% of the resistance. The main ones are given.", "lowest_sites": [{"site": "O 130 (In2Zn)", "hydrogen": [{"nearest_O_Å": 0.998, "next_O_Å": 1.63, "between_those_O_Å": 2.6, "nearest_O's_metals": "Zn at 2.04 Å (5 O), In at 2.24 Å (5 O), In at 2.25 Å (6 O)", "Bader_charge_e": 0.62}], "film's_change": {"furthest_move": "Zn by 0.50 Å", "bonds_made": "1 Ga–O and 1 Zn–O"}, "over_the_lowest_eV": {"r²SCAN": 0.0, "HSE06": 0.0, "DD-PBE0": 0.0, "HISS": 0.01, "HSE06, relaxed": 0.0}, "share_of_the_defect's_time_in_r²SCAN": {"100 °C": "68%", "400 °C": "57%"}}, {"site": "O 130 (In2Zn)", "hydrogen": [{"nearest_O_Å": 0.994, "next_O_Å": 1.66, "between_those_O_Å": 2.62, "nearest_O's_metals": "Zn at 2.05 Å (5 O), In at 2.24 Å (5 O), In at 2.29 Å (6 O)", "Bader_charge_e": 0.61}], "film's_change": {"furthest_move": "Zn by 0.48 Å", "bonds_broken": "1 In–O", "bonds_made": "2 In–O and 1 Zn–O"}, "over_the_lowest_eV": {"r²SCAN": 0.02, "HSE06": 0.01, "DD-PBE0": 0.01, "HISS": 0.04, "HSE06, relaxed": 0.0}, "share_of_the_defect's_time_in_r²SCAN": {"100 °C": "29%", "400 °C": "31%"}}, {"site": "O 130 (In2Zn)", "hydrogen": [{"nearest_O_Å": 1.005, "next_O_Å": 1.58, "between_those_O_Å": 2.56, "nearest_O's_metals": "Zn at 2.03 Å (5 O), In at 2.19 Å (5 O), In at 2.26 Å (5 O)", "Bader_charge_e": 0.62}], "film's_change": {"furthest_move": "Zn by 0.47 Å", "bonds_made": "2 Zn–O"}, "over_the_lowest_eV": {"r²SCAN": 0.07, "HSE06": 0.03, "DD-PBE0": 0.02, "HISS": 0.0, "HSE06, relaxed": 0.02}, "share_of_the_defect's_time_in_r²SCAN": {"100 °C": "3%", "400 °C": "6%"}}], "lowest_way_across_in_r²SCAN": {"steps": 24, "sites": "O 119 (InZn3), O 155 (In2Zn), O 150 (InGaZn), O 84 (GaZn2), O 131 (InGaZn), O 142 (GaZn2), O 158 (InGaZn2), O 126 (In2Zn), O 77 (In3Zn), O 119 (InZn3)"}, "limiting_steps": [{"step": "the film rearranges about the defect", "top": "a saddle", "sites": ["InGa2"], "H_moves_Å": 0.02, "film's_change": {"furthest_move": "O by 1.34 Å", "move_over_0.5_Å": "1 O", "bonds_broken": "1 In–O and 1 Ga–O", "bonds_made": "1 Ga–O"}, "hydrogen": [{"nearest_O_Å": 0.989, "next_O_Å": 1.69, "between_those_O_Å": 2.67, "nearest_O's_metals": "Ga at 1.88 Å (4 O), In at 2.12 Å (5 O)", "Bader_charge_e": 0.6}], "atoms_within_3.5_Å_of_the_moving_H_xyz": "H 0.00 0.00 0.00; O 0.45 0.20 0.86; O -0.77 -0.53 -1.41; Ga 0.62 -1.56 1.49; Ga -0.08 1.09 -1.96; Zn -2.25 -1.02 0.22; O -0.66 2.38 -0.67; In 0.60 2.29 1.21; O -1.09 -2.19 1.21; O 1.77 1.15 -1.91; O 1.83 -2.44 0.46; O -3.14 0.67 0.25; In -0.27 -2.37 -2.28; Zn -2.54 2.39 -0.03", "imaginary_wavenumber_cm⁻¹": 60, "over_the_lowest_site_eV": {"r²SCAN": 1.14, "HSE06": 1.11, "DD-PBE0": 1.1, "HISS": 1.0, "HSE06, relaxed": 1.1}, "prefactor_from_r²SCAN's_lowest_site_THz": {"100 °C": 5.0, "200 °C": 5.6, "300 °C": 6.0, "400 °C": 6.3}, "share_of_the_network's_resistance_in_r²SCAN": {"100 °C": "25%", "400 °C": "11%"}}, {"step": "the proton turns on its O", "top": "a saddle", "sites": ["In2Zn2"], "H_moves_Å": 2.31, "film's_change": {"furthest_move": "Zn by 0.52 Å", "move_over_0.5_Å": "1 Zn", "bonds_made": "1 Zn–O"}, "hydrogen": [{"nearest_O_Å": 0.97, "next_O_Å": 2.04, "between_those_O_Å": 2.91, "nearest_O's_metals": "Zn at 1.99 Å (4 O), In at 2.12 Å (5 O), Zn at 2.43 Å (5 O)", "Bader_charge_e": 0.56}], "atoms_within_3.5_Å_of_the_moving_H_xyz": "H 0.00 0.00 0.00; O 0.92 -0.30 0.03; O -1.40 1.31 0.70; In -1.01 1.43 -1.47; In 0.82 -1.35 1.87; Zn 1.51 1.89 0.91; Zn 2.38 -0.65 -1.28; O 0.56 2.74 -0.68; O 1.12 0.91 2.52; Zn -0.07 -2.83 -0.94; O -0.44 -2.83 1.03; O 0.25 0.69 -2.99; O -1.26 -1.88 -2.09; In -1.01 1.08 2.81; O -0.79 -0.93 3.17; O 1.79 -2.52 -1.48", "imaginary_wavenumber_cm⁻¹": 318, "over_the_lowest_site_eV": {"r²SCAN": 1.32, "HSE06": 1.3, "DD-PBE0": 1.29, "HISS": 1.22, "HSE06, relaxed": 1.3}, "prefactor_from_r²SCAN's_lowest_site_THz": {"100 °C": 130.0, "200 °C": 130.0, "300 °C": 130.0, "400 °C": 140.0}, "share_of_the_network's_resistance_in_r²SCAN": {"100 °C": "12%", "400 °C": "18%"}}, {"step": "the film rearranges about the defect", "top": "a saddle", "sites": ["InGa2"], "H_moves_Å": 0.33, "film's_change": {"furthest_move": "O by 1.15 Å", "move_over_0.5_Å": "2 O", "bonds_broken": "1 Ga–O", "bonds_made": "1 In–O, 1 Ga–O and 1 Zn–O"}, "hydrogen": [{"nearest_O_Å": 0.986, "next_O_Å": 1.91, "between_those_O_Å": 2.69, "nearest_O's_metals": "Ga at 1.93 Å (4 O), Ga at 2.05 Å (5 O), In at 2.28 Å (6 O)", "Bader_charge_e": 0.61}], "atoms_within_3.5_Å_of_the_moving_H_xyz": "H 0.00 0.00 0.00; O -0.03 0.80 0.58; O -1.32 -1.21 -0.66; In -2.22 0.21 0.86; Ga 0.37 2.34 -0.50; Ga 0.60 0.21 2.44; O 1.45 -1.41 1.71; Zn 2.04 -1.74 -0.13; O -0.99 -0.90 2.46; O -0.58 1.85 -2.03; O 2.58 -0.67 -1.61; In -2.20 -0.33 -2.29; Ga -0.91 -3.10 -0.95; O 2.14 2.60 -0.26; O 0.91 -3.19 -0.82; O -3.13 1.02 -0.95; In -0.06 -2.87 1.98", "imaginary_wavenumber_cm⁻¹": 144, "over_the_lowest_site_eV": {"r²SCAN": 1.18, "HSE06": 1.22, "DD-PBE0": 1.22, "HISS": 1.25, "HSE06, relaxed": 1.22}, "prefactor_from_r²SCAN's_lowest_site_THz": {"100 °C": 11.0, "200 °C": 11.0, "300 °C": 11.0, "400 °C": 11.0}, "share_of_the_network's_resistance_in_r²SCAN": {"100 °C": "18%", "400 °C": "5%"}}, {"step": "the proton turns on its O", "top": "a saddle", "sites": ["InZn3"], "H_moves_Å": 2.16, "film's_change": {"furthest_move": "Zn by 0.38 Å", "bonds_broken": "1 Zn–O"}, "hydrogen": [{"nearest_O_Å": 0.973, "next_O_Å": 1.99, "between_those_O_Å": 2.76, "nearest_O's_metals": "Zn at 2.07 Å (5 O), Zn at 2.14 Å (5 O), In at 2.40 Å (6 O)", "Bader_charge_e": 0.55}], "atoms_within_3.5_Å_of_the_moving_H_xyz": "H 0.00 0.00 0.00; O 0.57 0.27 0.74; O -0.08 0.50 -1.93; Zn -1.30 0.47 1.59; In 1.77 -0.45 -1.22; O -1.63 -1.67 1.16; O 1.33 -2.46 -0.42; O -2.40 1.53 0.39; In -1.53 1.94 -1.54; Zn 2.17 -0.47 1.95; In -0.62 -2.98 -0.10; O -0.27 2.42 2.16; Zn 1.49 2.60 1.38; O 3.28 -0.62 0.24; Zn -0.54 -1.33 -3.10; O -1.51 -2.45 -1.92", "over_the_lowest_site_eV": {"r²SCAN": 1.18, "HSE06": 1.17, "DD-PBE0": 1.18, "HISS": 1.21, "HSE06, relaxed": 1.18}, "share_of_the_network's_resistance_in_r²SCAN": {"100 °C": "3%", "400 °C": "8%"}, "sets_the_barrier_in": ["HSE06", "DD-PBE0", "HISS", "HSE06, relaxed"]}, {"step": "the proton moves to another O", "top": "a saddle", "sites": ["In3Zn", "InZn3"], "H_moves_Å": 1.79, "film's_change": {"furthest_move": "Zn by 0.60 Å", "move_over_0.5_Å": "2 Zn and 1 O", "bonds_broken": "1 Ga–O and 4 Zn–O", "bonds_made": "1 Ga–O and 2 Zn–O"}, "hydrogen": [{"nearest_O_Å": 1.205, "next_O_Å": 1.23, "between_those_O_Å": 2.41, "nearest_O's_metals": "In at 2.09 Å (5 O), In at 2.21 Å (6 O), In at 2.32 Å (6 O)", "Bader_charge_e": 0.6}], "atoms_within_3.5_Å_of_the_moving_H_xyz": "H 0.00 0.00 0.00; O -0.29 0.02 -1.17; O 0.46 -0.38 1.08; In 1.52 -1.34 -0.65; Zn -1.34 -0.35 1.95; In -1.93 1.31 -1.04; Zn 1.23 1.66 1.81; O -2.65 0.62 0.84; O -0.54 1.61 2.61; O -1.08 2.94 -0.11; O 2.46 0.01 -1.99; In 0.66 0.69 -3.05; O 2.15 2.42 0.24; Zn 1.93 -1.22 2.43", "imaginary_wavenumber_cm⁻¹": 894, "over_the_lowest_site_eV": {"r²SCAN": 1.2, "HSE06": 1.14, "DD-PBE0": 1.15, "HISS": 1.14, "HSE06, relaxed": 1.13}, "prefactor_from_r²SCAN's_lowest_site_THz": {"100 °C": 190.0, "200 °C": 96.0, "300 °C": 62.0, "400 °C": 46.0}, "share_of_the_network's_resistance_in_r²SCAN": {"100 °C": "0%", "400 °C": "1%"}, "sets_the_barrier_in": ["r²SCAN"]}], "long-range_barrier_eV": {"r²SCAN": 1.2, "HSE06": 1.17, "DD-PBE0": 1.18, "HISS": 1.21, "HSE06, relaxed": 1.18}, "its_range_across_methods": {"eV": 0.03, "percent_of_their_mean": 3}, "that_barrier_plus_the_lowest_site's_formation_energy_eV": {"r²SCAN": -0.16, "HSE06": 0.05, "DD-PBE0": 0.42, "HISS": 0.46, "HSE06, relaxed": 0.13}, "level_(+1/−1)_between_the_lowest_forms,_with_H⁻_alone_at_−1,_from_the_conduction_edge_eV": {"r²SCAN": 1.14, "HSE06": 0.92, "DD-PBE0": 0.54, "HISS": 0.5, "HSE06, relaxed": 0.87}, "that_level_with_the_lower_of_H⁻_and_a_hydroxyl_beside_two_trapped_electrons_eV": {"r²SCAN": 0.92, "HSE06": 0.7, "DD-PBE0": 0.33, "HISS": 0.37, "HSE06, relaxed": 0.64}, "methods_agree_on_that_one's_sign": true, "diffusivity": {"100 °C": {"log10_of_D_in_cm²/s": {"r²SCAN": -17.3, "HSE06": -17.0, "DD-PBE0": -17.0, "HISS": -16.5, "HSE06, relaxed": -17.1}, "range_in_decades": 0.8, "log10_of_D_at_the_edge": "the same", "proton's_over_deuteron's_in_r²SCAN": 1.4}, "200 °C": {"log10_of_D_in_cm²/s": {"r²SCAN": -13.9, "HSE06": -13.7, "DD-PBE0": -13.7, "HISS": -13.3, "HSE06, relaxed": -13.7}, "range_in_decades": 0.6, "log10_of_D_at_the_edge": "the same", "proton's_over_deuteron's_in_r²SCAN": 1.4}, "300 °C": {"log10_of_D_in_cm²/s": {"r²SCAN": -11.7, "HSE06": -11.5, "DD-PBE0": -11.5, "HISS": -11.2, "HSE06, relaxed": -11.5}, "range_in_decades": 0.5, "log10_of_D_at_the_edge": "the same", "proton's_over_deuteron's_in_r²SCAN": 1.3}, "400 °C": {"log10_of_D_in_cm²/s": {"r²SCAN": -10.1, "HSE06": -10.0, "DD-PBE0": -10.0, "HISS": -9.8, "HSE06, relaxed": -10.0}, "range_in_decades": 0.4, "log10_of_D_at_the_edge": "the same", "proton's_over_deuteron's_in_r²SCAN": 1.3}}, "Arrhenius_fit_of_D": {"activation_energy_eV": {"r²SCAN": 1.2, "HSE06": 1.17, "DD-PBE0": 1.17, "HISS": 1.12, "HSE06, relaxed": 1.18}, "log10_of_D0_in_cm²/s": {"r²SCAN": -1.2, "HSE06": -1.2, "DD-PBE0": -1.2, "HISS": -1.3, "HSE06, relaxed": -1.1}}, "notes": ["The defect was undone at 60 minima of charge +1, and the film gained under 0.05 eV at each.", "At 1 of these sites and saddles the modes failed, or didn't suit a minimum or a saddle, so the others' stand in."], "run_times": ["rough r²SCAN relaxations of a search, in our DFT code, 65 runs (168 atoms): 37 to 311 s each on 4 vCPUs (AMD EPYC, Intel Xeon).", "rough r²SCAN searches for saddles, from guesses or nudged elastic bands, with their descents, in our DFT code, 120 runs (169 atoms): 646 to 4,701 s each on 4 vCPUs (AMD EPYC, Intel Xeon).", "rough r²SCAN nudged elastic bands with twice the images, and their saddles and descents, in our DFT code, 4 runs (169 atoms): 969 to 1,366 s each on 8 vCPUs (AMD EPYC).", "rough r²SCAN searches for saddles, from guesses or nudged elastic bands, with their descents, in our DFT code, 3 runs (169 atoms): 311 to 363 s each on 8 vCPUs (AMD EPYC, Intel Xeon).", "rough r²SCAN relaxations of a search, in our DFT code (168 atoms): 67 s on 8 vCPUs (AMD EPYC).", "r²SCAN relaxation and single point, in our DFT code, 4 runs (169 atoms): 14 to 21 s each on one H200.", "single points in HSE06, DD-PBE0, HISS, with the search for lower states, in our DFT code, 12 runs (169 atoms): 39 to 65 s each on one H200.", "HSE06 relaxation and single point, in our DFT code, 4 runs (169 atoms): 20 to 37 s each on one H200.", "the whole cell's rough r²SCAN force constants, by finite differences, in our DFT code, 12 runs (169 atoms): 126 to 173 s each on one H200.", "r²SCAN saddle search and single point, in our DFT code, 8 runs (169 atoms): 14 to 20 s each on one H200.", "HSE06 saddle search and single point, in our DFT code, 8 runs (169 atoms): 35 to 44 s each on one H200.", "the molecule H₂ in each method, in our DFT code (2 atoms): 179 s on 8 vCPUs (AMD EPYC).", "r²SCAN saddle search and single point, in our DFT code, 4 runs (169 atoms): 248 to 288 s each on 8 vCPUs (AMD EPYC).", "single points in HSE06, DD-PBE0, HISS, with the search for lower states, in our DFT code, 4 runs (169 atoms): 49 to 53 s each on one H100.", "HSE06 saddle search and single point, in our DFT code, 4 runs (169 atoms): 32 to 39 s each on one H100.", "the whole cell's rough r²SCAN force constants, by finite differences, in our DFT code, 4 runs (169 atoms): 152 to 177 s each on one H100."]}